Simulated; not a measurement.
{"formula": "CaPuGe2O7", "space_group": "C2", "property": "refractive index and optical absorption", "method": {"name": "r²SCAN by independent particles, moved to HSE06's gap, without excitons, local fields, phonons or spin–orbit coupling", "program": "dft", "known_error": "We have no test on magnets, and in our tests on 54 other crystals with direct gaps over 1.2 eV, it missed the refractive index measured below the gap by 3% on average."}, "notes": ["Spin–orbit coupling, which is left out, splits a partly filled f shell, and may change the gap and this spectrum markedly.", "The onsets share the error of HSE06's gap. We have no test on such magnets, and in our tests on four magnetic dioxides of actinides HSE06 missed the measured gap by 0.3 eV on average.", "Coordinates of k are in the reciprocal axes of the conventional cell.", "The remaining notes are on the crystal's structure and ground state.", "A partly filled 5f shell has several states in r²SCAN, and a calculation can end in one that is up to 0.1 eV per atom above the lowest, with another gap and another ranking of the magnetic orders.", "r²SCAN puts the filled 5f levels of plutonium too high and the empty ones too low, so the real gap may be much wider than r²SCAN's, as it was by 1.5 to 2 eV in our tests of three dioxides.", "r²SCAN can choose the wrong magnetic order, or give one to a crystal that really has none."], "caution": "Some of these results are doubtful; see the notes after them.", "structure": {"cell": {"a": 7.099, "b": 9.267, "c": 4.954, "beta": 102.37}, "sites": [["Ca", "2a", 0, 0, 0], ["Pu", "2a", 0, 0.6131, 0], ["Ge", "4c", 0.2195, 0.2928, 0.414], ["O", "2b", 0, 0.2439, 0.5], ["O", "4c", 0.1103, 0.802, 0.2746], ["O", "4c", 0.2087, 0.4518, 0.2226], ["O", "4c", 0.2437, 0.6431, 0.7858]], "relaxed_in": "r²SCAN", "starting_structure": "a calculated one from the Alexandria database"}, "values": {"refractive_index_at_long_wavelengths": 1.79, "electronic_permittivity": 3.2, "refractive_index_at_589_nm": 1.82, "refractive_index_at_589_nm_by_polarisation": {"at 10° from c": 1.79, "nearly perpendicular to the bc plane": 1.81, "at 14° from b": 1.84}, "birefringence_at_long_wavelengths": 0.046, "birefringence_at_589_nm": 0.051, "abbe_number": 39, "onset_of_direct_absorption_at_1_per_μm_eV": 3.47, "onset_above_band_gap_eV": 0.05, "onset_of_direct_absorption_at_10_per_μm_eV": 5.6, "direct_absorption_at_589_nm_per_μm": 0, "efficiency_of_an_ideal_solar_cell_0.5_μm_thick_by_direct_absorption_percent": 0.9}, "ground_state": {"method": "r²SCAN", "program": "dft", "energy_above_hull_meV_per_atom": 62, "magnetic_order": "ferromagnetic", "kind_of_order_is_decided_in_this_method": false}, "notes_on_the_results": {"notes": ["Every transition is moved up by 2.08 eV, which makes the least direct gap 3.46 eV, as in HSE06. The band gap in HSE06 is 3.42 eV, and without phonons nothing is absorbed between the two.", "The transition across r²SCAN's least direct gap, at the zone-boundary point k = (0, 0, 0.5), is forbidden or nearly so: its Kane energy 2|p|²/m is under 0.01 eV. No transition at that point up to 3.0 eV higher has a mean Kane energy of 1 eV.", "The polarisations' onsets lie close together: their spread, from where one reaches 1 per μm to where all do, is 0.08 eV.", "Up to 10 eV, the mean ε₂, smoothed by 0.1 eV, has peaks of 0.27 at 4.2 eV, 1.9 at 7.3 eV and 2.5 at 8.4 eV.", "The shift exceeds the gap that it corrects, so the strength of the absorption near the edge is uncertain. Where that absorption is strong, the index is uncertain too, even at long wavelengths. In a magnet one shift for all transitions is crude, and those within an ion's own shell, which colour many such crystals, are missing. Its magnetic order, with its orbitals, has less symmetry than the given structure, and so adds to any difference between polarisations. Domains, or warmth, would average that part out. With Pu, spin–orbit coupling could lower the edge by anything from almost nothing to about 1.2 eV, and no value from this spectrum is corrected for that. If p, d or f levels of Pu form a band edge, spin–orbit coupling mixes them, which can brighten a weak or forbidden transition, though not one that parity forbids. r²SCAN misplaces the f levels of Pu, so the transitions from or to them are unreliable.", "The remaining notes are on the crystal's structure and ground state.", "The ground state's moments on plutonium are the spins alone, without the orbital moments that spin–orbit coupling brings. The real moments on plutonium, and their order, may be quite different, or they may vanish.", "The magnetic order is undecided, since the lowest states are too close to rank with confidence.", "A distortion to a lower symmetry strains the crystal by up to 0.5% and shifts atoms by up to 0.05 Å, which is averaged out in the structure that is given."]}, "run_times": {"this_property": ["HSE06 single point with band energies, 2 runs (11 atoms, 48 k-points, bands at 6 k-points, spin-polarised): 13 min each on 16 vCPUs (Intel Xeon).", "PBEsol+U single point, 2 runs (11 atoms, 18 k-points, spin-polarised): 13 to 26 s each on 4 vCPUs (Intel Xeon).", "PBEsol+U search for the lowest filling of the orbitals (11 atoms, 18 k-points, spin-polarised, light settings): 39 s on 4 vCPUs (Intel Xeon).", "r²SCAN single point with independent-particle optics, 2 runs (11 atoms, 280 k-points, spin-polarised): 4.2 min (1 k-point for the optics, 32 empty bands) and 8.4 min (52 empty bands, k·p interpolation between the k-points) on 16 vCPUs (Intel Xeon).", "Together these used 10 vCPU-hours."]}}